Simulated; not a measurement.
{"formula": "LaOCl", "space_group": "P4/nmm", "property": "relaxed structure and ground state", "method": {"name": "RPBE", "program": "dft", "in_general": "The crystal is relaxed with density functional theory in a plane-wave PAW code, using RPBE, a GGA functional, with spin. DFT starts from a learned potential's guess (PET-MAD or PET-OMat) where that lies near the starting structure, and from the starting structure too where the guess goes far. A few collinear magnetic orders are tried wherever a moment survives, and the relaxation keeps the starting symmetry unless such an order lowers it. All this is at 0 K, for perfectly ordered crystals, without zero-point energy, spin–orbit coupling, a Hubbard U or long-range dispersion forces."}, "values": {"volume_Å3_per_atom": 20.86, "density_g_per_cm3": 5.05, "formation_energy_eV_per_atom": -3.023, "band_gap_eV": 4.17, "least_direct_gap_eV": 4.17, "magnetic_order": "none"}, "structure": {"origin_choice": 2, "cell": {"a": 4.166, "c": 7.211}, "sites": [["La", "2c", 0.25, 0.25, 0.1689], ["O", "2a", 0.75, 0.25, 0], ["Cl", "2c", 0.25, 0.25, 0.6355]], "relaxed_in": "RPBE", "starting_structure": "a measured one from the Crystallography Open Database", "before_relaxation": {"space_group": "P4/nmm", "origin_choice": 2, "cell": {"a": 4.12, "c": 6.883}, "sites": [["La", "2c", 0.25, 0.25, 0.1756], ["O", "2a", 0.75, 0.25, 0], ["Cl", "2c", 0.25, 0.25, 0.6299]]}}, "measured": ["Measured at 293 K: a = 4.120 Å and c = 6.883 Å (Maslen et al., Acta Crystallographica B, 1996; COD 2101549). The relaxed volume is 7.1% larger. In the measured cell, the relaxed fractional coordinates put every atom within 0.05 Å of its measured place."], "notes_on_the_results": {"notes": ["Relaxed LaOCl: space group P4/nmm, 6 atoms in the primitive cell, 20.86 Å³ per atom, 5.05 g/cm³", "Neighbours: La has 4 O at 2.41 Å and 5 Cl (4 at 3.27 and 1 at 3.36 Å) [1 more Cl at 3.85 Å]. O has 4 La at 2.41 Å. Cl has 5 La (4 at 3.27 and 1 at 3.36 Å). The shortest La–La distance is 3.82 Å.", "Formation energy: −3.023 eV per atom, from double hcp La (space group P6_3/mmc), O₂ molecules and Cl₂ molecules.", "Magnetism: no moments survive from a start with parallel spins.", "Band gap (RPBE): 4.17 eV, direct, at Γ."]}, "run_times": {"this_calculation": ["RPBE single point, 2 runs (6 atoms): 3 s (72 k-points, spin-polarised) and 4 s (294 k-points) on 4 vCPUs (AMD EPYC).", "RPBE relaxation (6 atoms, 72 k-points, 8 steps): 6 s on 4 vCPUs (AMD EPYC).", "RPBE single point with band energies, 2 runs (6 atoms, 64 k-points): 3 s (bands at 3 k-points) and 4 s (bands at 66 k-points) on 4 vCPUs (AMD EPYC).", "Together these used 80 vCPU-seconds."]}}